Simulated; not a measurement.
{"formula": "Ca3RuC4", "space_group": "C2/m", "property": "Bader charges", "method": {"name": "r²SCAN, with Bader's analysis of the density", "program": "our DFT code", "known_error": "In our tests on over 100 crystals, our DFT code's and VASP's mean charges of an element differed by 0.01 e in the median, and by about 0.3 e at most, in perchlorates, where our DFT code's match a calculation with all the electrons."}, "notes": ["Sites are numbered by element in the order of the structure's list, and are given only where an element's atoms differ by 0.05 e or more.", "A Bader charge is not an oxidation state: in a salt it's usually smaller, and in an alloy it also counts how the atoms share the space.", "Our own script averages the atoms' charges, and gives any maximum of the density on a bond between two like atoms of a non-metal or metalloid to those atoms.", "Electrons between the atoms, as in an electride, count as an atom's unless the density has a maximum there."], "caution": "The crystal's structure or ground state is in some doubt; see the notes after the results.", "structure": {"cell": {"a": 15.507, "b": 3.565, "c": 4.746, "beta": 104.17}, "sites": [["Ca", "2a", 0, 0, 0], ["Ca", "4i", 0.1685, 0, 0.7143], ["Ru", "2d", 0, 0.5, 0.5], ["C", "4i", 0.338, 0, 0.8326], ["C", "4i", 0.3968, 0, 0.6825]], "relaxed_in": "r²SCAN", "starting_structure": "a calculated one from the Open Quantum Materials Database"}, "values": {"mean_charges_e": {"Ca": 1.43, "Ru": -0.65, "C": -0.91}, "charges_of_unlike_sites_e": {"Ca1": 1.38, "Ca2": 1.46, "C1": -0.85, "C2": -0.97}, "mean_basin_volumes_Å3": {"Ca": 13.3, "Ru": 23.7, "C": 15.9}}, "ground_state": {"method": "r²SCAN", "program": "our DFT code", "energy_above_hull_meV_per_atom": 65, "magnetic_order": "none"}, "notes_on_the_results": {"notes": ["The remaining notes are on the crystal's structure and ground state.", "The ground state's bands, in r²SCAN, touch or overlap only slightly, and that functional can close a real gap."]}, "run_times": {"this_property": ["Our DFT code, r²SCAN single point with Bader charges (8 atoms, 825 k-points): 11 s on 16 vCPUs (AMD EPYC)."]}}